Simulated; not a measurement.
{"formula": "Ti2I3Br", "space_group": "Pmn2_1", "property": "effective masses", "method": {"name": "r²SCAN+U+rVV10 without spin–orbit coupling or phonons, as the bare bands' conductivity masses, averaged over each edge's carriers at 300 K", "program": "The DFT code and BoltzTraP2 26.3.1"}, "notes": ["The layers lie in the ab plane.", "A carrier's mass is the harmonic mean over directions.", "The distance to the next band is the least at one k-point, among the states within 0.1 eV of the edge.", "Spin–orbit coupling on its heavy atoms can change the masses markedly.", "The moments are held in their order, which a real crystal may have lost at 300 K. Another order, even of nearly the same energy, can halve or double a heavy mass.", "Values are capped at 50 mₑ. A heavier mass is only rough, and the interpolation's noise can make it far too light.", "These masses can depend strongly on the U, and with the same U two codes differed by a quarter in one of our tests. Real carriers in such a crystal may hop as small polarons, which are left out.", "Coordinates of k are in the reciprocal axes of the conventional cell.", "The remaining notes are on the crystal's structure and ground state.", "In our tests on five chlorides and bromides, the gap in r²SCAN with a U was up to 1.5 eV too narrow.", "r²SCAN+U+rVV10 can choose the wrong magnetic order, or give one to a crystal that really has none."], "caution": "Some of these results are doubtful; see the notes after them.", "values": {"electron_mass_mₑ": 4.5, "electron_masses_by_direction_mₑ": {"along b": 2.5, "along a": 3.9, "along c": "over 50"}, "electron_mass_within_layers_mₑ": 3.1, "electron_density_of_states_mass_mₑ": 4.3, "effective_density_of_conduction_states_at_300_K_per_cm3": 2.2e+20, "conduction_bottom_at": "Γ", "distance_to_the_next_conduction_band_of_its_spin_eV": 0.01, "hole_mass_mₑ": 7.7, "hole_masses_by_direction_mₑ": {"along a": 3.7, "along b": 8.6, "along c": "over 50"}, "hole_mass_within_layers_mₑ": 5.2, "hole_density_of_states_mass_mₑ": 10, "effective_density_of_valence_states_at_300_K_per_cm3": 7.9e+20, "valence_top_at": "zone-boundary point k = (0.5, 0, 0.5)", "distance_to_the_next_valence_band_of_its_spin_eV": 0.01}, "structure": {"cell": {"a": 4.127, "b": 7.118, "c": 13.483}, "sites": [["Ti", "2a", 0, -0.0889, -0.0031], ["Ti", "2a", 0, 0.5788, 0.5], ["I", "2a", 0, 0.251, 0.3705], ["I", "2a", 0, 0.2517, 0.874], ["I", "2a", 0, 0.9204, 0.6216], ["Br", "2a", 0, 0.583, 0.1046]], "relaxed_in": "r²SCAN+U+rVV10 (U = 1.4 eV on Ti)", "starting_structure": "a calculated one, made by putting other elements into a structure from the Materials Project or the Crystallography Open Database and relaxing it with the learned potential PET-OMat"}, "ground_state": {"method": "r²SCAN+U+rVV10", "program": "dft", "energy_above_hull_meV_per_atom": 10, "magnetic_order": "antiferromagnetic"}, "notes_on_the_results": {"notes": ["Electrons, whose edge lies at Γ: 2.52 mₑ along b, 3.94 along a and 110 along c, with a harmonic mean of 4.54. Within the layers the mass runs from 2.52 mₑ along b to 3.94 along a, with a harmonic mean of 3.07. Their density-of-states mass, with all bands and valleys, is 4.27 mₑ. At the edge's own wavevector, the next band of its spin lies 0.04 eV higher. Among the states within 0.1 eV of the edge, that vertical distance falls to about 0.01 eV.", "Holes, whose edge lies at the zone-boundary point k = (0.5, 0, 0.5): 3.68 mₑ along a, 8.59 along b and 660 along c, with a harmonic mean of 7.70. Within the layers the mass runs from 3.68 mₑ along a to 8.59 along b, with a harmonic mean of 5.15. Their density-of-states mass, with all bands and valleys, is 10.0 mₑ. At the edge's own wavevector, the next band of its spin lies 0.06 eV lower. Among the states within 0.1 eV of the edge, that vertical distance falls to about 0.01 eV.", "The remaining notes are on the crystal's structure and ground state.", "The crystal's relaxation moved far from the starting structure."], "on_the_method": {"known_error": "We have no test on magnets or on bands as narrow as its electrons' and holes', whose masses depend strongly on the functional and the U, and whose real carriers often hop as small polarons."}}, "run_times": {"this_property": ["r²SCAN+U+rVV10 single point with band energies, 5 runs (12 atoms, 96 k-points, spin-polarised): from 22 s (bands at 48 k-points) to 2.7 min (bands at 320 k-points) on 16 vCPUs, summing to 7.0 min.", "BoltzTraP2, band interpolation and Boltzmann transport (12 atoms, 12 bands, 360 irreducible k-points): 7 s on 4 vCPUs (AMD EPYC).", "Together these used 1.9 vCPU-hours."]}}